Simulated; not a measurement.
{"formula": "EuY2Se3", "space_group": "P-3m1", "property": "magnetic ground state among collinear orders", "method": {"name": "r²SCAN+rVV10", "program": "dft", "known_error": "On compounds whose moments are Eu's in our tests, it told rightly whether a magnet has a net moment or is an antiferromagnet in 40 of 65, gave a net moment to 25 of the 51 antiferromagnets, and gave moments to all 6 that have no magnetic order. Its competing phases and elements may have used any of our builds. Put on one zero, their energies agreed within 0.13 meV per atom in nine of ten, but about one magnetic run in fifty ended in another state."}, "notes": ["The moments are spins alone, and a site's is that within a sphere whose radius is about 0.4 of its atom's shortest bond.", "The polarisation is averaged over about 0.1 eV.", "Eu's filled 4f levels lie too high, and can add states of one spin at the Fermi level, so the polarisation may be far too large.", "r²SCAN puts Eu's filled 4f levels too high, which narrows the gap of a compound of divalent Eu or closes it, and its volume can be 5% too small."], "caution": "Some of these results are doubtful; see the notes after them.", "structure": {"cell": {"a": 4.126, "c": 10.121}, "sites": [["Eu", "1a", 0, 0, 0], ["Y", "2d", "1/3", "2/3", 0.3433], ["Se", "1b", 0, 0, 0.5], ["Se", "2d", "1/3", "2/3", 0.8208]], "relaxed_in": "r²SCAN+rVV10", "starting_structure": "a calculated one from the Open Quantum Materials Database"}, "values": {"magnetic_order": "ferromagnetic", "kind_of_order_is_decided_in_this_method": false, "net_moment_μB_per_formula_unit": 7.04, "magnetisation_T": 0.55, "site_moments_μB": {"Eu": 6.83}, "spin_polarisation_at_fermi_level_percent": 7, "list_of_orders": [{"order": "parallel spins", "energy_meV_per_magnetic_atom": 0}, {"order": "spins opposed in none of the Eu–Eu pairs at 4.13 Å, none at 7.16 Å and all at 10.09 Å", "energy_meV_per_magnetic_atom": 3.5}, {"order": "spins opposed in 2/3 of the Eu–Eu pairs at 4.13 Å, 2/3 at 7.16 Å and none at 10.09 Å", "energy_meV_per_magnetic_atom": 11.5}, {"order": "spins opposed in 2/3 of the Eu–Eu pairs at 4.13 Å, 1/3 at 7.16 Å and all at 10.09 Å", "energy_meV_per_magnetic_atom": 11.7}]}, "ground_state": {"method": "r²SCAN+rVV10", "program": "dft", "energy_above_hull_meV_per_atom": 0}, "notes_on_the_results": {"notes": ["By their coarse meshes of k-points, the list's energies can be several meV off.", "The magnetic order is undecided, since the lowest states are too close to rank with confidence. One of them has opposed spins and no net moment, and the values are for another.", "This is the lowest state found from six collinear starts. The list's distances and energies, per Eu, are from rougher runs with fewer k-points, on the structure relaxed from parallel spins. With the two compared states relaxed and with the full k-points, the best other state lies 2.1 meV per Eu higher. The list leaves out further states, from +12.4 up.", "r²SCAN+rVV10 can choose the wrong magnetic order in a metal."]}}